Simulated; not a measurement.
{"formula": "Ag2SnCl6", "space_group": "R-3", "property": "spin–orbit splittings at the band edges", "method": {"name": "r²SCAN with spin–orbit coupling", "program": "dft", "known_error": "In our tests on 11 semiconductors with no atom heavier than tellurium, r²SCAN's split-off energies were typically 5% under the measured ones (in Carrier and Wei, arXiv:cond-mat/0403409), while its gaps are usually too narrow, and its spin splittings have had only one test against measurement (Sakano et al., arXiv:1205.3005)."}, "notes": ["The bands, and so the gap, were made self-consistent with spin–orbit coupling, with no atom moved.", "The crystal has an inversion, which with time reversal keeps every level twofold, so no band's spins are split.", "Coordinates of k are in the reciprocal axes of the conventional cell.", "The remaining notes are on the crystal's structure and ground state.", "r²SCAN+rVV10 puts Cu's and Ag's filled d levels too high, so such a compound's gap is typically 1 to 2 eV too narrow, and can close."], "caution": "The crystal's structure or ground state is in some doubt; see the notes after the results.", "structure": {"cell": {"a": 6.639, "c": 16.942}, "sites": [["Ag", "6c", 0, 0, 0.3036], ["Sn", "3a", 0, 0, 0], ["Cl", "18f", 0.0326, 0.3176, 0.0835]], "relaxed_in": "r²SCAN+rVV10", "starting_structure": "a calculated one, made by putting other elements into a structure from the Materials Project or the Crystallography Open Database and relaxing it with the learned potential PET-OMat"}, "values": {"r²SCAN_gap_without_the_coupling_eV": 2.24, "r²SCAN_gap_with_the_coupling_eV": 2.2, "valence_top_at": "zone-boundary point k = (0, 0, 1.5)", "conduction_bottom_at": "Γ", "valence_spin_splitting_meV": 0, "valence_spin_splitting_coefficient_α_eV_Å": 0, "conduction_spin_splitting_meV": 0, "conduction_spin_splitting_coefficient_α_eV_Å": 0}, "ground_state": {"method": "r²SCAN+rVV10", "program": "dft", "energy_above_hull_meV_per_atom": 0, "magnetic_order": "none"}, "notes_on_the_results": {"notes": ["Without the coupling, neither edge is a threefold level that lies clear of the other bands, so no split-off energy is given.", "The remaining notes are on the crystal's structure and ground state.", "The crystal's relaxation moved far from the starting structure."]}, "run_times": {"this_property": ["r²SCAN single point, 2 runs (9 atoms): 9 s (50 k-points) and 12 s (6×6×6 k-mesh) on 4 vCPUs (Intel Xeon).", "r²SCAN single point with band energies, 2 runs (9 atoms, 50 k-points): 10 s (bands at 13 k-points) and 15 s (bands at 68 k-points) on 4 vCPUs (Intel Xeon).", "r²SCAN+SOC single point with band energies (9 atoms, 50 k-points, with a search for the band edges over many further k-points): 10 s on 16 vCPUs (Intel Xeon).", "Together these used 5.7 vCPU-minutes."]}}